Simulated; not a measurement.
{"formula": "Ca2YBiO6", "space_group": "R3", "property": "electric field gradients and quadrupole couplings", "method": {"name": "r²SCAN", "program": "dft", "known_error": "In our tests on 74 crystals, 83 quadrupole couplings of various elements lay typically 10% from the measured ones, and within 25% four times in five, though small ones can be far off."}, "notes": ["The gradients are for atoms at rest. Vzz is the tensor's principal value of largest size. A coupling is the size of eQVzz/h, for the isotope's tabulated quadrupole moment Q (Stone, IAEA, INDC(NDS)-0833, 2021, and for Bi arXiv:2503.19488). A site's number counts its element's sites in the structure's order. The gradients are calculated with harder PAW data than usual, which can change the gradients at elements other than Bi by about a tenth.", "Spin–orbit coupling is left out, which can move the gradients at and beside Bi. In our tests it moved some heavy elements' by next to nothing, and Bi's in Bi₂Se₃ by over half.", "The remaining notes are on the crystal's structure and ground state.", "The gap in r²SCAN is typically 20 to 30% too narrow, by our tests."], "values": {"sites": {"Ca1": {"Vzz_1e21_V_per_m2": 3.31, "asymmetry": 0.0, "isotope": "43Ca", "quadrupole_coupling_size_MHz": 3.27, "highest_NQR_line_MHz": 0.701}, "Ca2": {"Vzz_1e21_V_per_m2": 2.11, "asymmetry": 0.0, "isotope": "43Ca", "quadrupole_coupling_size_MHz": 2.08, "highest_NQR_line_MHz": 0.446}, "Y": {"Vzz_1e21_V_per_m2": 2.62, "asymmetry": 0.0}, "Bi": {"Vzz_1e21_V_per_m2": 2.17, "asymmetry": 0.0, "Vzz_axis": "along c", "isotope": "209Bi", "quadrupole_coupling_size_MHz": 22.2, "highest_NQR_line_MHz": 3.7}, "O1": {"Vzz_1e21_V_per_m2": 10.2, "asymmetry": 0.06, "isotope": "17O", "quadrupole_coupling_size_MHz": 6.31, "highest_NQR_line_MHz": 1.89}, "O2": {"Vzz_1e21_V_per_m2": 7.94, "asymmetry": 0.19, "isotope": "17O", "quadrupole_coupling_size_MHz": 4.92, "highest_NQR_line_MHz": 1.46}}}, "structure": {"cell": {"a": 5.77, "c": 14.835}, "sites": [["Ca", "3a", 0, 0, 0], ["Ca", "3a", 0, 0, 0.4981], ["Y", "3a", 0, 0, 0.2212], ["Bi", "3a", 0, 0, 0.7152], ["O", "9b", 0.0594, 0.3415, 0.7849], ["O", "9b", 0.0678, 0.7001, 0.2893]], "relaxed_in": "r²SCAN", "starting_structure": "a calculated one from the Alexandria database"}, "ground_state": {"method": "r²SCAN", "program": "dft", "energy_above_hull_meV_per_atom": 0, "magnetic_order": "none"}, "notes_on_the_results": {"notes": ["By Löwdin's projections, Bi's p orbital along the axis of Vzz holds 0.57 electrons, and the two across it 0.57 each on average. These counts move charge from anions to cations, so they compare only between sites with like neighbours, and to about 0.03 electron. In our tests an imbalance of under 0.2 electron followed the gradient poorly."]}, "run_times": {"this_property": ["r²SCAN single point with electric field gradients (10 atoms, 320 k-points, 800 eV cutoff): 32 s on 4 vCPUs (AMD EPYC).", "r²SCAN single point (10 atoms, 320 k-points): 15 s on 4 vCPUs (AMD EPYC).", "Together these used 3.1 vCPU-minutes."]}}